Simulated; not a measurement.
{"material": "amorphous SiO₂/largely crystalline HfO₂ with an oxide layer of 50% Ge and 50% Pm", "family": "dipole layers between amorphous silica and largely crystalline hafnia", "design": {"dopant": "Pm", "codopant": "Ge", "share": 50}, "added_cations_1e14_per_cm2": {"Ge": 3.63, "Pm": 3.63}, "method": "Learned potentials made this structure. NEP89 quenched the two films, and PET-MAD relaxed them, and then, with every mass set to 25 u, melted the middle of the stack at 5000 K, held it at 3200 K for 4.5 ps, cooled it to 1400 K in 9 ps and then to 100 K, and relaxed it. r²SCAN in our DFT code at 500 eV (PAW, Γ point, dipole correction) then relaxed it for up to 12 steps, towards 0.12 eV/Å. Atoms tagged 0 stayed where the potentials put them, and those tagged 2 moved as one body. The undoped stacks' and crystalline oxides' values were calculated beforehand in our DFT code, with the same PAW files. A threshold shift is the vacuum step of a blank, which is the same stack with a layer of HfO₂, less this stack's. The learned potential is poor for open 4f shells, so it melted La in place of Pm, and only the DFT relaxation tells the two apart. There Pm is trivalent, with its 4f electrons held in the core, so their levels are left out of the gap.", "check_against_measurements": "This method missed its check: for six elements, differences between mean shifts were 0.32 V off, where 0.25 was allowed and predicting no change gives 0.44. That supports a large change's direction, and not its size. The other quantities are unchecked. No measured shift was compared for Ge. No measured shift was compared for Pm.", "limits": "There is no silicon channel, gate metal or fixed charge, and the layer was put at the interface by hand. The potentials have no explicit long-range electrostatics. PET-MAD's energies favour large dipoles more than r²SCAN's do, so it probably exaggerates differences between layers. The slab's free faces can set its gap. The melt's height is fixed by an assumed volume for each oxide, which the added thickness mostly repeats.", "note": "This is one small glass. Its step scatters from glass to glass by 0.6 to 1.2 V, depending on the layer, so only the mean of many is a prediction. A state's shares are as our DFT code divides it among the atoms, and another division would give other shares.", "caution": "Some of these results are doubtful; see the notes after them.", "zero_of_the_shifts": "The blank only adds HfO₂ to HfO₂, which should shift nothing, yet its vacuum step lies 0.26 ± 0.05 V from that of the stack with no layer, for an unknown cause. So the zero of these shifts is unsure by about that much, and those from the blank were mostly more negative than the measured ones. This layer's mean shift is negative from the blank and positive from the stack with no layer, so the calculation doesn't show which way it moves a threshold.", "threshold_shift_of_all_cells_V": {"mean": -0.233, "standard_error": 0.072, "cells": 126, "mean_from_the_stack_with_no_layer": 0.036}, "left_out_of_the_mean_because": "the gap was under 0.2 eV", "r2SCAN": {"vacuum_step_hafnia_less_silica_eV": -1.266, "slab_gap_eV": 0.019, "highest_filled_state_shares": {"O": 0.6, "Si": 0.03, "Hf": 0.0, "Pm": 0.0, "Ge": 0.36}, "lowest_empty_state_shares": {"O": 0.95, "Si": 0.0, "Hf": 0.03, "Pm": 0.0, "Ge": 0.02}, "threshold_shift_V": -0.575, "largest_force_left_eV_per_angstrom": 0.103, "dopants": {"Ge": {"effective_coordination_number": 4.12, "oxygen_bond_angstrom": 1.827, "share_of_its_oxygens_on_Si": 0.38, "share_of_its_oxygens_on_Hf": 0.5}, "Pm": {"effective_coordination_number": 5.24, "oxygen_bond_angstrom": 2.35, "share_of_its_oxygens_on_Si": 0.48, "share_of_its_oxygens_on_Hf": 0.57}}, "Si_O_Si_bridges": 40, "oxygens_on_one_Si": 16, "O_O_bonds": 0}, "structure_from_the_learned_potentials": {"cell_angstrom": [10.5, 10.5, 30.0], "elements": "O Si O Si O O Si Si O Si O Si O O O O Si O O O O Si Si O O O Si O O O O O Si O O O O Si O O O O Si O O Si Si Si O O O Si O O Si O O O O O O Si Si O O O O O Si Si Si Si O Hf O O Hf O O O Hf Hf O O O Hf O Hf O Hf O O Hf O O O O Hf O O O O O Hf Hf O O Hf Hf O O Hf Hf O Hf O O Hf O O O O O O O O Hf O Hf O Hf O O O O O O Hf O O O Hf Hf Hf Pm Pm O O O O O O O O O O Ge Pm Ge Ge O O Pm O Ge O", "tags": "0011100001111100010101111001100101010111011010111111001101100000000000111122222221121211112122221211111121212222222221211112222111221212111121111111111111111111111111", "positions_angstrom": [[10.264, 2.8, 5.768], [2.263, 7.018, 7.313], [1.512, 1.604, 15.86], [0.557, 8.584, 14.085], [4.346, 8.488, 10.567], [3.798, 2.827, 8.558], [10.419, 5.594, 7.808], [8.931, 3.667, 6.277], [3.517, 6.931, 6.31], [2.81, 2.35, 15.285], [7.611, 0.746, 10.158], [3.661, 2.11, 10.025], [0.223, 5.438, 12.629], [5.22, 1.729, 10.394], [2.628, 7.058, 8.893], [5.298, 7.05, 8.134], [6.586, 6.3, 8.726], [0.521, 10.186, 13.816], [7.691, 7.498, 8.791], [8.945, 6.534, 10.972], [1.378, 5.684, 7.13], [0.254, 0.869, 12.753], [5.012, 8.765, 12.051], [9.37, 2.542, 10.325], [3.019, 0.597, 10.017], [4.754, 1.205, 6.616], [3.985, 2.627, 6.953], [2.634, 9.288, 16.162], [4.63, 4.259, 17.601], [5.816, 10.239, 8.587], [1.142, 0.468, 6.399], [5.222, 4.836, 12.667], [9.658, 3.0, 8.838], [4.26, 9.04, 13.438], [2.437, 2.69, 6.405], [6.644, 1.799, 15.498], [10.167, 6.987, 8.585], [9.489, 6.407, 12.538], [3.024, 3.128, 11.029], [5.775, 7.316, 12.303], [7.506, 3.908, 5.491], [1.908, 8.612, 10.836], [6.05, 0.37, 10.091], [3.308, 9.922, 7.709], [9.13, 0.628, 12.263], [5.055, 7.336, 6.546], [1.715, 10.148, 10.261], [9.08, 7.514, 9.682], [6.068, 5.75, 10.182], [5.897, 10.037, 11.53], [0.892, 0.451, 11.332], [5.174, 5.943, 11.536], [1.452, 8.335, 6.805], [1.031, 9.946, 8.805], [3.043, 7.552, 10.36], [10.256, 8.167, 15.424], [5.306, 8.948, 6.323], [3.529, 6.232, 11.22], [2.502, 3.987, 15.342], [5.923, 6.235, 5.681], [10.247, 4.506, 8.991], [1.723, 9.815, 7.383], [6.281, 4.722, 6.252], [6.855, 5.044, 7.741], [4.933, 3.802, 6.324], [8.547, 2.899, 7.66], [9.44, 5.187, 6.587], [0.447, 2.175, 8.253], [0.943, 2.064, 6.684], [4.836, 10.209, 7.281], [9.196, 8.826, 16.475], [8.344, 1.718, 11.244], [5.254, 8.329, 15.799], [9.588, 9.264, 19.859], [0.674, 6.38, 24.446], [0.669, 8.822, 24.507], [9.423, 2.434, 24.084], [2.42, 6.43, 22.487], [4.169, 6.379, 24.444], [2.421, 1.182, 22.503], [2.42, 7.676, 24.076], [8.022, 1.313, 16.884], [3.583, 6.528, 15.594], [9.42, 9.154, 22.694], [4.265, 0.101, 20.85], [5.923, 2.434, 24.085], [3.982, 4.943, 20.847], [6.208, 0.415, 19.886], [9.331, 4.08, 19.64], [2.399, 7.21, 20.321], [5.917, 6.434, 22.486], [1.01, 2.457, 20.316], [0.673, 5.017, 22.969], [2.421, 3.9, 22.688], [7.672, 8.822, 24.509], [0.671, 3.579, 24.504], [8.288, 7.634, 20.01], [9.42, 7.678, 24.077], [3.63, 2.499, 19.936], [2.046, 0.685, 18.33], [2.507, 8.801, 19.118], [5.845, 4.2, 15.303], [5.888, 6.724, 18.533], [9.434, 6.007, 20.408], [4.171, 10.269, 22.985], [0.638, 10.315, 20.878], [9.424, 6.43, 22.49], [2.308, 4.028, 19.929], [7.672, 10.27, 22.987], [5.922, 3.905, 22.69], [7.672, 1.137, 24.462], [2.421, 2.432, 24.085], [0.671, 10.269, 22.986], [9.425, 3.9, 22.686], [7.674, 5.016, 22.966], [0.674, 1.135, 24.462], [4.169, 8.82, 24.505], [9.319, 2.271, 20.412], [4.172, 1.134, 24.461], [7.943, 10.27, 20.852], [4.205, 7.61, 20.901], [9.61, 1.127, 18.825], [7.282, 2.197, 20.388], [5.922, 9.158, 22.698], [7.674, 3.579, 24.5], [5.922, 1.186, 22.503], [5.92, 7.676, 24.076], [6.067, 8.963, 19.735], [3.046, 5.15, 16.924], [7.254, 10.345, 18.144], [4.171, 5.016, 22.968], [2.42, 9.155, 22.694], [7.466, 5.377, 20.898], [9.422, 1.181, 22.504], [0.877, 5.22, 20.895], [7.669, 6.382, 24.44], [2.55, 5.933, 18.779], [2.446, 0.864, 20.357], [4.063, 2.001, 16.265], [4.721, 10.126, 17.932], [4.17, 3.577, 24.501], [0.635, 2.103, 17.555], [6.16, 8.598, 17.642], [6.089, 7.186, 20.454], [5.641, 2.597, 13.414], [1.984, 4.097, 12.793], [2.014, 7.93, 14.025], [6.441, 2.428, 17.971], [8.262, 6.222, 13.542], [0.49, 2.368, 13.115], [9.298, 8.984, 10.308], [0.298, 7.644, 20.332], [7.815, 7.926, 16.541], [9.869, 8.907, 17.945], [10.105, 8.001, 12.814], [1.718, 3.741, 17.954], [3.54, 8.255, 15.023], [6.416, 6.358, 14.777], [5.529, 2.944, 16.534], [8.546, 9.172, 11.98], [9.473, 2.618, 16.682], [3.315, 2.155, 13.764], [5.828, 3.906, 19.741], [8.867, 10.309, 15.925], [3.024, 9.795, 17.778], [7.428, 2.625, 12.124]]}, "structure_after_r2SCAN": {"cell_angstrom": [10.5, 10.5, 30.0], "elements": "O Si O Si O O Si Si O Si O Si O O O O Si O O O O Si Si O O O Si O O O O O Si O O O O Si O O O O Si O O Si Si Si O O O Si O O Si O O O O O O Si Si O O O O O Si Si Si Si O Hf O O Hf O O O Hf Hf O O O Hf O Hf O Hf O O Hf O O O O Hf O O O O O Hf Hf O O Hf Hf O O Hf Hf O Hf O O Hf O O O O O O O O Hf O Hf O Hf O O O O O O Hf O O O Hf Hf Hf Pm Pm O O O O O O O O O O Ge Pm Ge Ge O O Pm O Ge O", "tags": "0011100001111100010101111001100101010111011010111111001101100000000000111122222221121211112122221211111121212222222221211112222111221212111121111111111111111111111111", "positions_angstrom": [[10.264, 2.8, 5.768], [2.263, 7.018, 7.313], [1.469, 1.698, 15.614], [0.649, 8.588, 13.913], [4.406, 8.508, 10.462], [3.798, 2.827, 8.558], [10.419, 5.594, 7.808], [8.931, 3.667, 6.277], [3.517, 6.931, 6.31], [2.814, 2.356, 15.054], [7.665, 0.845, 10.046], [3.703, 2.138, 10.026], [0.305, 5.519, 12.546], [5.25, 1.718, 10.427], [2.628, 7.058, 8.893], [5.298, 7.05, 8.134], [6.586, 6.3, 8.726], [0.608, 10.192, 13.698], [7.691, 7.498, 8.791], [8.93, 6.528, 10.933], [1.378, 5.684, 7.13], [0.272, 0.884, 12.677], [5.075, 8.816, 11.922], [9.409, 2.589, 10.354], [3.037, 0.645, 10.021], [4.754, 1.205, 6.616], [3.985, 2.627, 6.953], [2.719, 9.333, 15.866], [4.644, 4.289, 17.421], [5.816, 10.239, 8.587], [1.142, 0.468, 6.399], [5.305, 4.922, 12.672], [9.658, 3.0, 8.838], [4.244, 9.202, 13.225], [2.437, 2.69, 6.405], [6.588, 1.808, 15.292], [10.167, 6.987, 8.585], [9.507, 6.391, 12.47], [3.138, 3.214, 11.015], [5.785, 7.367, 12.284], [7.506, 3.908, 5.491], [1.969, 8.666, 10.839], [6.122, 0.409, 10.036], [3.308, 9.922, 7.709], [9.132, 0.6, 12.216], [5.055, 7.336, 6.546], [1.748, 10.182, 10.231], [9.074, 7.51, 9.652], [6.087, 5.751, 10.184], [6.091, 9.982, 11.417], [0.864, 0.497, 11.244], [5.186, 5.992, 11.51], [1.452, 8.335, 6.805], [1.031, 9.946, 8.805], [3.073, 7.59, 10.332], [10.363, 8.15, 15.246], [5.306, 8.948, 6.323], [3.561, 6.282, 11.216], [2.586, 4.02, 15.008], [5.923, 6.235, 5.681], [10.247, 4.506, 8.991], [1.723, 9.815, 7.383], [6.281, 4.722, 6.252], [6.855, 5.044, 7.741], [4.933, 3.802, 6.324], [8.547, 2.899, 7.66], [9.44, 5.187, 6.587], [0.447, 2.175, 8.253], [0.943, 2.064, 6.684], [4.836, 10.209, 7.281], [9.247, 8.877, 16.177], [8.355, 1.744, 11.212], [5.355, 8.388, 15.482], [9.638, 9.481, 19.503], [0.757, 6.548, 24.032], [0.751, 8.989, 24.094], [9.506, 2.601, 23.671], [2.502, 6.597, 22.073], [4.252, 6.546, 24.03], [2.503, 1.349, 22.089], [2.502, 7.843, 23.662], [8.067, 1.332, 16.549], [3.766, 6.556, 15.226], [9.503, 9.322, 22.28], [4.342, 0.265, 20.426], [6.005, 2.601, 23.671], [4.086, 5.217, 20.42], [6.241, 0.617, 19.457], [9.443, 4.228, 19.249], [2.386, 7.323, 19.915], [6.0, 6.601, 22.073], [1.084, 2.613, 19.808], [0.756, 5.184, 22.555], [2.503, 4.067, 22.274], [7.754, 8.989, 24.095], [0.754, 3.746, 24.09], [8.345, 7.806, 19.643], [9.503, 7.845, 23.664], [3.743, 2.724, 19.666], [2.136, 0.827, 17.978], [2.605, 8.966, 18.81], [5.838, 4.201, 15.166], [6.007, 6.799, 18.174], [9.523, 6.164, 19.982], [4.253, 10.436, 22.571], [0.721, 10.498, 20.477], [9.506, 6.597, 22.076], [2.376, 4.191, 19.49], [7.755, 10.437, 22.574], [6.005, 4.072, 22.276], [7.755, 1.304, 24.048], [2.504, 2.599, 23.672], [0.753, 10.436, 22.572], [9.507, 4.067, 22.272], [7.757, 5.183, 22.553], [0.757, 1.302, 24.048], [4.252, 8.988, 24.092], [9.358, 2.443, 20.083], [4.255, 1.302, 24.047], [7.961, 10.433, 20.445], [4.311, 7.708, 20.387], [9.606, 1.224, 18.519], [7.365, 2.391, 20.083], [6.005, 9.326, 22.284], [7.757, 3.746, 24.086], [6.004, 1.353, 22.089], [6.003, 7.844, 23.662], [6.071, 9.095, 19.431], [3.145, 5.218, 16.558], [7.353, 10.345, 17.819], [4.253, 5.183, 22.555], [2.502, 9.322, 22.281], [7.547, 5.5, 20.462], [9.504, 1.348, 22.09], [0.985, 5.406, 20.461], [7.752, 6.549, 24.026], [2.599, 6.104, 18.349], [2.528, 1.033, 19.989], [4.009, 2.025, 16.102], [4.815, 10.23, 17.607], [4.253, 3.744, 24.088], [0.625, 2.252, 17.301], [6.236, 8.657, 17.284], [6.287, 7.276, 20.069], [5.596, 2.725, 13.282], [1.929, 4.032, 12.673], [2.081, 7.917, 13.794], [6.366, 2.324, 17.822], [8.297, 6.216, 13.483], [0.441, 2.395, 13.028], [9.273, 8.999, 10.265], [0.354, 7.81, 19.924], [7.892, 7.96, 16.261], [9.939, 9.073, 17.623], [10.104, 8.037, 12.685], [1.76, 3.893, 17.554], [3.632, 8.306, 14.726], [6.388, 6.332, 14.576], [5.496, 2.92, 16.367], [8.642, 9.2, 11.943], [9.457, 2.704, 16.385], [3.335, 2.094, 13.559], [5.882, 4.019, 19.445], [8.87, 10.332, 15.554], [3.11, 9.943, 17.435], [7.437, 2.59, 12.137]]}, "notes_on_the_results": {"known_limit": "Where our DFT code holds a lanthanide's 4f shell in the core, it uses pslibrary's PAW files with an added f projector. That projector was set by agreement with VASP, so a repeat in VASP isn't wholly independent. "}, "run_times": ["melt and quench of 2 cells with the learned potential PET-MAD, 64 runs (166 atoms): 2,229 to 7,440 s each on 4 vCPUs (AMD EPYC, Intel Xeon).", "r²SCAN relaxation in our DFT code, 127 runs (166 atoms): 146 to 2,264 s each on 16 vCPUs (AMD EPYC, Intel Xeon).", "HSE06 single point in our DFT code, 4 runs (166 atoms): 524 to 1,050 s each on 16 vCPUs (AMD EPYC, Intel Xeon)."]}